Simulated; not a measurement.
{"formula": "FeGaTeO6", "space_group": "P-31c", "property": "dielectric response", "method": {"name": "r²SCAN+U (U = 2.5 eV on Fe) finite displacements for the vibrations and the Born charges, by forces and Berry phases, and HSE06 perturbation theory for the electronic permittivity, at 0 K, in its magnetic order", "program": "dft", "known_error": "In our tests of this method on magnetic insulators in which HSE06 gave a value, most of them with a U, the electronic permittivity was typically 5% from the measured one (12 crystals, whose mean errors reached 10%), and the static one typically 7% (15, many measured at room temperature, whose mean errors reached 21%)."}, "notes": ["Perturbation theory here doesn't take r²SCAN with spin, so the electronic permittivity is HSE06's, on the same structure.", "The indices and the reflectance, at normal incidence, hold well below the gap and above the vibrations, and the polarisability is by Clausius and Mossotti's relation. A single permittivity is a mean over directions, and the single index and the reflectance follow from the mean electronic permittivity. The principal indices are listed lowest first, and the birefringence is their spread.", "Tensors have x along a and y in the plane of a and b, and a Born tensor is that of the atom at its site's listed position, with a row for each direction of the field.", "The listed frequencies are harmonic, at Γ and transverse, with each degenerate set given once. Stability away from Γ wasn't calculated.", "The values leave out spin–orbit coupling.", "The remaining notes are on the crystal's structure and ground state.", "In our tests on oxides, the gap in r²SCAN with a U missed measured ones by 0.5 eV on average, and was about as often too wide as too narrow.", "r²SCAN+U can choose the wrong magnetic order, or give one to a crystal that really has none."], "structure": {"cell": {"a": 5.005, "c": 8.782}, "sites": [["Fe", "2b", 0, 0, 0], ["Ga", "2c", "1/3", "2/3", 0.25], ["Te", "2d", "2/3", "1/3", 0.25], ["O", "12i", 0.0073, 0.3476, 0.6303]], "relaxed_in": "r²SCAN+U (U = 2.5 eV on Fe)", "starting_structure": "a calculated one from the Alexandria database"}, "values": {"static_permittivity": 16.8, "electronic_permittivity": 4.52, "ionic_permittivity": 12.3, "refractive_index": 2.12, "principal_refractive_indices": [2.097, 2.138, 2.138], "birefringence": 0.041, "reflectance_below_the_gap": 0.13, "electronic_polarisability_Å3_per_formula_unit": 12.3, "static_permittivity_tensor": [[16.2, 0, 0], [0, 16.2, 0], [0, 0, 17.9]], "electronic_permittivity_tensor": [[4.57, 0, 0], [0, 4.57, 0], [0, 0, 4.4]], "born_charges_e": [{"site": "Fe", "mean": 4.26, "tensor": [[4.12, -0.41, 0], [0.41, 4.12, 0], [0, 0, 4.55]]}, {"site": "Ga", "mean": 3.35, "tensor": [[3.66, 0, 0], [0, 3.66, 0], [0, 0, 2.74]]}, {"site": "Te", "mean": 5.53, "tensor": [[5.73, 0, 0], [0, 5.73, 0], [0, 0, 5.14]]}, {"site": "O", "mean": -2.19, "tensor": [[-2.04, 0.04, 0.35], [0, -2.47, -0.82], [0.35, -0.96, -2.07]]}], "infrared_active_frequencies_cm-1": [148, 185, 209, 220, 247, 311, 330, 354, 420, 454, 512, 597, 614, 676], "permittivity_that_each_adds": [0.05, 0.07, 3.06, 2.75, 0.05, 2.12, 0.06, 0.45, 0.89, 1.03, 1.23, 0.03, 0.29, 0.18], "other_optical_frequencies_cm-1": [117, 128, 174, 273, 292, 340, 369, 381, 401, 422, 447, 518, 539, 581, 589, 603, 656, 706, 715, 740], "highest_polar_longitudinal_frequency_cm-1": 755}, "ground_state": {"method": "r²SCAN+U", "program": "dft", "energy_above_hull_meV_per_atom": 71, "magnetic_order": "antiferromagnetic"}, "notes_on_the_results": {"notes": ["Of the 12.3 that the ions add to the mean permittivity, 3.06 comes from the vibration at 209 cm⁻¹ (kinetic energy 72% Fe and 26% O), 2.75 from that at 220 cm⁻¹ (82% Fe) and 2.12 from that at 311 cm⁻¹ (48% Ga and 48% O). The polar vibrations' mean frequency, weighted by what each adds and taken over inverse squares, is 267 cm⁻¹.", "The lowest optical vibration's kinetic energy is 45% Te, 29% Ga and 26% O, and the highest one's 84% O and 13% Te.", "The structure's symmetry forbids piezoelectricity.", "For comparison, the crystal was relaxed again and calculated wholly in PBEsol, with a U of 3.5 eV on Fe. Its volume there is 0.4% larger. Its gap on the k-mesh is then 1.85 eV. That gives a mean electronic permittivity of 5.82 and a static one of 19.9, with the lowest vibration at 113 cm⁻¹. That relaxation, and any run in PBEsol with phonons or Berry phases, count in this record's times, but not in its values."]}, "run_times": {"this_property": ["r²SCAN+U finite-difference Γ-point phonons with their ground state (18 atoms, 75 k-points, spin-polarised): 2.9 min on 16 vCPUs (AMD EPYC).", "r²SCAN+U single point with Berry-phase polarisation, 10 runs (18 atoms, 144 k-points, spin-polarised): 8 to 33 s each on 16 vCPUs (AMD EPYC), summing to 4.3 min.", "HSE06 single point (18 atoms, 32 k-points, spin-polarised): 27 s on 16 vCPUs (AMD EPYC).", "HSE06 DFPT permittivity and Born charges with their ground state (18 atoms, 32 k-points, further k-points of its own for the field's response, spin-polarised): 4.6 min on 32 vCPUs (AMD EPYC).", "PBEsol+U single point (18 atoms, 75 k-points, spin-polarised): 12 s on 4 vCPUs (AMD EPYC).", "PBEsol+U single point (18 atoms, 320 k-points, spin-polarised): 12 s on 16 vCPUs (AMD EPYC).", "PBEsol+U relaxation (18 atoms, 75 k-points, spin-polarised, 6 steps): 10 s on 16 vCPUs (AMD EPYC).", "PBEsol+U single point with band energies, 2 runs (18 atoms, 320 k-points, spin-polarised): 14 s (bands at 72 k-points) and 14 s (bands at 33 k-points) on 16 vCPUs (AMD EPYC).", "PBEsol+U DFPT Γ-point phonons, permittivity and Born charges with their ground state (18 atoms, 75 k-points, further k-points of its own for the field's response, spin-polarised): 74 s on 16 vCPUs (AMD EPYC).", "Together these used 5.0 vCPU-hours."]}}